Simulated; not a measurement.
{"formula": "RhPtIn4", "space_group": "P4/mmm", "property": "surface energy and work function", "of": {"face": "(0 0 1)", "terminations": ["Pt, with 2 In at 1.63 Å beneath it as cut", "2 In, with Rh at 1.57 Å beneath it as cut"]}, "method": {"name": "r²SCAN on a slab", "program": "dft", "known_error": "In our r²SCAN tests, work functions were 0.2 eV too low on average and up to 0.7 (37 faces of 16 crystals), and five elements' mean surface energies within 21% of measurement; compounds' are untested."}, "notes": ["The surface stress is rough: in our test on one face of a metal, it went from 0.8 to 1.9 N/m with the mesh and the thickness.", "The cut breaks 19.9 Pt–In (2.77 Å) and 10.0 In–In (3.27 Å) bonds per nm², for the two new faces together.", "The slab's two sides differ, so its energy and stress are their means, and any pair of numbers is in the order of the terminations.", "The slab is bare and stoichiometric. A learned potential (PET-OMat) chose its cut and starting positions, from which r²SCAN relaxed it, with its middle held. A reconstruction may have been missed, and no other thickness was tried.", "The values leave out spin–orbit coupling."], "structure": {"cell": {"a": 4.483, "c": 6.41}, "sites": [["Rh", "1a", 0, 0, 0], ["Pt", "1d", 0.5, 0.5, 0.5], ["In", "4i", 0, 0.5, 0.2449]], "relaxed_in": "r²SCAN", "starting_structure": "a calculated one from the Alexandria database", "slab": {"atoms": 12, "thickness_A": 12.8, "surface_cell": {"a": 4.48, "b": 4.48, "gamma": 90.0}}}, "values": {"mean_surface_energy_J_per_m2": 1.27, "work_function_eV": [4.58, 3.78], "mean_tensile_surface_stress_averaged_over_directions_N_per_m": 0.3, "outer_atoms_move_out_from_slab_middle_A": [{"Pt": -0.2}, {"In": -0.01}]}, "ground_state": {"method": "r²SCAN", "program": "dft", "energy_above_hull_meV_per_atom": 22, "magnetic_order": "none"}, "notes_on_the_results": {"notes": ["Another cut of this face gives 1.21 J/m²."]}, "run_times": {"this_property": ["The learned potential PET-OMat, first guess at the structure, which DFT may not use (6 atoms): 9 s on 4 vCPUs (AMD EPYC).", "The learned potential PET-OMat, screening and relaxations of candidate slabs, 3 runs (at most 112 atoms): from 27 s (1 face) to 3.6 min (13 faces) on 16 vCPUs (AMD EPYC), summing to 5.1 min.", "r²SCAN relaxation in a fixed cell, 5 runs (cell with vacuum): from 17 s (12 atoms, 81 k-points, 4 steps) to 49 s (24 atoms, 45 k-points, 4 steps) on 16 vCPUs, summing to 2.8 min.", "r²SCAN single point, 6 runs: from 20 s (12 atoms, 891 k-points) to 90 s (36 atoms, 65 k-points, cell with vacuum) on 16 vCPUs (Intel Xeon), summing to 4.6 min.", "r²SCAN single point, 4 runs: from 23 s (6 atoms, 1,859 k-points) to 50 s (6 atoms, 1,638 k-points) on 4 vCPUs (AMD EPYC), summing to 2.4 min.", "Together these used 3.5 vCPU-hours.", "These runs were for 5 cuts of its faces together."]}}